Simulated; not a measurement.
{"formula": "SrLa5In6", "space_group": "Immm", "property": "electric field gradients and quadrupole couplings", "method": {"name": "r²SCAN", "program": "dft", "known_error": "In our tests on 74 crystals, 83 quadrupole couplings of various elements lay typically 10% from the measured ones, and within 25% four times in five, though small ones can be far off."}, "notes": ["The gradients are for atoms at rest. Vzz is the tensor's principal value of largest size. A coupling is the size of eQVzz/h, for the isotope's tabulated quadrupole moment Q (Stone, IAEA, INDC(NDS)-0833, 2021). A site's number counts its element's sites in the structure's order.", "Spin–orbit coupling is left out, which can move the gradients at and beside In. In our tests it moved some heavy elements' by next to nothing, and Bi's in Bi₂Se₃ by over half."], "caution": "Some of these results are doubtful; see the notes after them.", "structure": {"cell": {"a": 5.615, "b": 7.919, "c": 16.922}, "sites": [["Sr", "2a", 0, 0, 0], ["La", "2d", 0.5, 0, 0.5], ["La", "4i", 0, 0, 0.3289], ["La", "4j", 0.5, 0, 0.1593], ["In", "4h", 0, 0.2392, 0.5], ["In", "8l", 0, 0.2552, 0.1677]], "relaxed_in": "r²SCAN", "starting_structure": "a calculated one from the Alexandria database"}, "values": {"sites": {"Sr": {"Vzz_1e21_V_per_m2": 1.17, "asymmetry": 0.71, "isotope": "87Sr", "quadrupole_coupling_size_MHz": 8.64, "highest_NQR_line_MHz": 1.38}, "La1": {"Vzz_1e21_V_per_m2": 4.94, "asymmetry": 0.52, "isotope": "139La", "quadrupole_coupling_size_MHz": 24.6, "highest_NQR_line_MHz": 5.12}, "La2": {"Vzz_1e21_V_per_m2": -1.43, "asymmetry": 0.22, "isotope": "139La", "quadrupole_coupling_size_MHz": 7.14, "highest_NQR_line_MHz": 1.52}, "La3": {"Vzz_1e21_V_per_m2": -2.41, "asymmetry": 0.16, "isotope": "139La", "quadrupole_coupling_size_MHz": 12.0, "highest_NQR_line_MHz": 2.57}, "In1": {"Vzz_1e21_V_per_m2": 2.05, "asymmetry": 0.94, "Vzz_axis": "along a", "isotope": "115In", "quadrupole_coupling_size_MHz": 38.2, "highest_NQR_line_MHz": 5.89}, "In2": {"Vzz_1e21_V_per_m2": 1.81, "asymmetry": 0.19, "Vzz_axis": "along its bonds to La and Sr", "isotope": "115In", "quadrupole_coupling_size_MHz": 33.8, "highest_NQR_line_MHz": 5.62}}}, "ground_state": {"method": "r²SCAN", "program": "dft", "energy_above_hull_meV_per_atom": 27, "magnetic_order": "none"}, "notes_on_the_results": {"notes": ["At In1, a coarser mesh of k-points changes the gradient by 5%.", "At In2, a coarser mesh of k-points changes the gradient by 5%.", "By Löwdin's projections, In1's p orbital along the axis of Vzz holds 0.72 electrons, and the two across it 0.72 each on average; In2's p orbital along the axis of Vzz holds 0.72 electrons, and the two across it 0.72 each on average. These counts move charge from anions to cations, so they compare only between sites with like neighbours, and to about 0.03 electron. In our tests an imbalance of under 0.2 electron followed the gradient poorly.", "At Sr, La1, La2 and La3, a coarser mesh of k-points may change the gradient by up to a quarter, or by 0.04 × 10²¹ V/m² where it is small.", "Where the asymmetry is near 1, Vzz's sign and axis say little."]}, "run_times": {"this_property": ["r²SCAN single point with electric field gradients, 2 runs (12 atoms): 12 s (243 k-points) and 18 s (480 k-points) on 16 vCPUs (AMD EPYC).", "r²SCAN single point (12 atoms, 243 k-points): 17 s on 16 vCPUs (AMD EPYC).", "Together these used 13 vCPU-minutes."]}}